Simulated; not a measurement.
{"formula": "Ru", "space_group": "Fmm2", "property": "optical response and colour of a metal", "method": {"name": "r²SCAN", "program": "dft", "known_error": "In our tests on 21 metals, its reflectance near 633 nm missed the measured one by 4 percentage points in the median, but by 19 to 28 in copper, TiN and AuAl₂, and in an earlier test by 38 in VN."}, "notes": ["The spectrum is that of independent particles, without local fields or spin–orbit coupling. The free electrons' damping isn't calculated, but taken as 0.1 eV. The transitions between bands are smeared by 0.1 eV, and their lifetimes, which would smooth peaks and dips, are left out.", "A reflectance is a flat surface's at normal incidence, and the colour is that of its mirror reflection in daylight. They and ε are means over polarisations. The film is free-standing and has that mean ε, and the sunlight is AM1.5G. The sphere is far smaller than the wavelength, and a value for a range is a mean over photon energy.", "The lowest plasmon is taken as the first energy at which ε₁ rises through zero with an ε₂ under 2, or under 5 if that zero is sharp. The strongest peak of energy loss can lie far higher. Over 8 eV ε₁ often grazes zero, so the plasmon can be many eV wide, and another zero could have counted. Its energy hasn't been tested against measurement."], "structure": {"cell": {"a": 2.702, "b": 13.008, "c": 4.66}, "sites": [["Ru", "4a", 0, 0, 0], ["Ru", "8c", 0, 0.161, 0.3253]], "relaxed_in": "r²SCAN", "starting_structure": "a calculated one from the Alexandria database"}, "values": {"unscreened_plasma_energy_of_free_electrons_eV": 7.85, "least_unscreened_plasma_energy_over_polarisations_eV": 5.42, "polarisation_of_plasmon_and_onset": "along a", "lowest_plasmon_eV": 10.72, "interband_onset_eV": null, "reflectance_percent": {"450 nm": 75, "550 nm": 73, "633 nm": 75, "650 nm": 74}, "permittivity_at_633_nm": {"ε1": -18, "ε2": 66}, "interband_ε2": {"0.5 eV": 68, "0.75 eV": 55, "1 eV": 64, "1.25 eV": 67, "1.5 eV": 62, "2 eV": 62, "3 eV": 31, "5 eV": 7.1}, "plasmonic_quality_−ε1/ε2_at_633_nm": 0.27, "colour_CIELAB": {"L*": 89, "a*": 1, "b*": -1, "C*": 1}, "sunlight_absorbed_by_an_opaque_piece_percent": 26, "daylight_through_a_10_nm_film_percent": 5, "width_of_hyperbolic_range_eV": 0.0, "absorption_of_a_small_sphere_in_water_um2_per_um3": {"400 to 700 nm": 5.1, "700 to 1350 nm": 2.2}, "mean_interband_ε2_from_800_to_2500_nm": 62}, "ground_state": {"method": "r²SCAN", "program": "dft", "energy_above_hull_meV_per_atom": 116, "magnetic_order": "none"}, "notes_on_the_results": {"notes": ["The free electrons' plasma energy is 7.85 eV (9.0 along a, 5.4 along b and 8.6 along c). The plasmon is given for light polarised along a, where the crystal conducts best. That polarisation's ε₁ first rises through zero at 1.30 eV, but with an ε₂ of 47 that is too damped to count as a plasmon. The lowest zero that is sharp, or has little loss, is the plasmon at 10.72 eV.", "Up to 8 eV, the mean ε₂ of the transitions between bands has a local peak of 71 at 1.8 eV. For light polarised along a, the ε₂ of the transitions between bands is already over 1 at 0.3 eV, the lowest energy that is looked at, so no onset is given. A clear window, in which it stays under 1 just above the plasmon, is looked for only where the plasmon lies under 5 eV.", "At 633 nm, depending on the polarisation, it reflects 73% along a, 79% along b and 72% along c, a contrast of 7 points.", "The absorption of a small sphere of it in water has no strong, clear peak between 0.5 and 5 eV, but rises to 31 μm² per μm³ by 5 eV. The sphere's plasmon needs ε₁ near −3.5 and a small ε₂.", "From 0.69 eV to 1.28 eV, ε₁ is negative for one polarisation and positive for another, and that is the widest of several such stretches. But to count as hyperbolic it has to be larger in size than ε₂ in both, and no such range is 0.05 eV wide. Within that stretch it comes nearest at 0.92 eV, where ε is −51 + 48i along a, 38 + 103i along b and −37 + 54i along c.", "The remaining notes are on the crystal's structure and ground state.", "Another structure of this formula, a measured one (COD 9017842) in space group P6_3/mmc, lies 114 meV per atom below the crystal."]}, "run_times": {"this_property": ["r²SCAN single point with independent-particle optics (3 atoms, 1,536 k-points, 29 empty bands): 15 min on 4 vCPUs (AMD EPYC)."]}}